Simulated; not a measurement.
{"formula": "Sc2Co", "space_group": "I4/mcm", "property": "relaxed structure and formation energy", "method": {"name": "r²SCAN", "program": "dft", "known_error": "On magnetic metals in our tests, it missed measured formation enthalpies by 0.08 eV per atom and volumes by 2% on average."}, "notes": ["A learned potential took the relaxation's first steps, and DFT finished it. No distortion of lower symmetry was looked for, except any that an order of spins or orbitals brings, so the crystal may be unstable against one.", "The hull is built from a list of measured and predicted phases of these elements, in the same method. Most of those were relaxed by a learned potential and then loosely by DFT, which in a few left the potential's cell as it was.", "In our tests the cohesive energies of 22 transition metals missed by 0.4 eV per atom on average, and a compound carries its elements' errors in proportion.", "The states at the Fermi level are averaged over about 0.1 eV.", "r²SCAN puts the magnetic metals Cr, Fe and Co too low in energy beside many of their compounds, so one that has been made can seem unstable, most of all where that element is among its competing phases. In our tests, the formation energies of CoSb, Co₂P, Zr₂Co, HfCo₂, FeGe, FeSi and Cr₃Si lay about 0.1 to 0.2 eV per atom above measured ones, but those of Pt's alloys with Cr or Fe (CrPt₃, FePt, FePt₃ and Fe₃Pt) lay about as far below.", "r²SCAN can give a metal moments that are too large, or that the real one lacks, and can choose the wrong order."], "caution": "Some of these results are doubtful; see the notes after them.", "values": {"formation_energy_eV_per_atom": -0.134, "energy_above_hull_meV_per_atom": 63, "cohesive_energy_eV_per_atom": 4.39, "band_gap_eV": 0.0, "states_at_fermi_level_per_eV_per_atom": 0.97, "unenhanced_sommerfeld_coefficient_mJ_per_K2_per_mol_of_atoms": 2.3, "density_g_per_cm3": 4.4, "volume_Å3_per_atom": 18.74, "magnetic_order": "antiferromagnetic", "kind_of_order_is_decided_in_this_method": true, "net_moment_μB_per_formula_unit": 0.0, "dimensions_of_bonding": 3, "is_polar": false, "nearest_neighbours_Å": {"Sc–Co": 2.71}, "neighbours": {"Sc": "4 Co at 2.71 Å and 11 Sc at 3.08 to 3.62 Å", "Co": "8 Sc at 2.71 Å and 2 Co at 2.81 Å"}, "lowest_mixture_of_other_formulas": [{"formula": "ScCo", "space_group": "Pm-3m", "share_of_atoms": 0.667, "formation_energy_eV_per_atom": -0.295, "structure_is_from": "the Materials Project"}, {"formula": "Sc", "share_of_atoms": 0.333}], "energy_above_that_mixture_meV_per_atom": 63}, "measured": ["Measured at an unlisted temperature: a = 6.377 Å and c = 5.618 Å (Havinga et al., Journal of the Less-Common Metals 27, 169, 1972; COD 1524513). The relaxed volume is 1.6% smaller. In the measured cell, the relaxed fractional coordinates put every atom within 0.05 Å of its measured place.", "The measured enthalpy of formation is −0.277 ± 0.02 eV per atom, by direct synthesis calorimetry, taken here to be of the form with space group I4/mcm (Selhaoui and Kleppa, Journal of Alloys and Compounds, 1993).", "A measured enthalpy of formation is usually for about 298 K, and from the elements in their standard states. It includes zero-point motion and the heat that the compound and its elements take up from 0 K, which a calculated formation energy leaves out.", "Measured: formation enthalpy -80.09 kJ/mol, or -0.2767 eV/atom (powder, direct synthesis calorimetry).", "Measured: formation enthalpy -0.277 eV per atom (give or take 0.02, by direct synthesis calorimetry).", "Measured: volume 19.04 Å³/atom (diffraction)."], "structure": {"cell": {"a": 6.324, "c": 5.623}, "sites": [["Sc", "8h", 0.1799, 0.6799, 0], ["Co", "4a", 0, 0, 0.25]], "relaxed_in": "r²SCAN", "before_relaxation": {"source": "a measured one from the Crystallography Open Database", "space_group": "I4/mcm", "cell": {"a": 6.377, "c": 5.618}, "sites": [["Sc", "8h", 0.1744, 0.6744, 0], ["Co", "4a", 0, 0, 0.25]]}}, "notes_on_the_results": {"notes": ["The formation energy is relative to hcp Sc (ferromagnetic in r²SCAN, unlike the real metal; the moments lower it by about 40 meV per atom) and ferromagnetic fcc Co (lower in r²SCAN than its usual form).", "Learned potentials relaxed some other structures of this formula and put them higher, and DFT didn't calculate them, so one may still be lower. The nearest is in space group Fd-3m, and is estimated to lie about 40 meV per atom higher.", "The relaxed crystal is itself among the listed phases, one from the Materials Project, and the Materials Project or the COD lists a sample in its space group."]}, "run_times": {"relaxation_and_ground_state": ["r²SCAN single point, 14 runs: from 5 s (6 atoms, 8×8×8 k-mesh, light settings) to 74 s (12 atoms, 256 k-points, spin-polarised, light settings) on 4 vCPUs (AMD EPYC), summing to 9.1 min.", "r²SCAN single point, 7 runs (spin-polarised): from 17 s (6 atoms, 8×8×8 k-mesh, light settings) to 62 s (12 atoms, 384 k-points) on 16 vCPUs, summing to 3.5 min.", "r²SCAN relaxation, 4 runs (spin-polarised): from 24 s (6 atoms, 7×7×7 k-mesh, 5 steps) to 74 s (12 atoms, 180 k-points, 6 steps) on 16 vCPUs (AMD EPYC), summing to 3.0 min.", "r²SCAN single point with band energies (12 atoms, 384 k-points, bands at 113 k-points, spin-polarised): 45 s on 16 vCPUs (AMD EPYC).", "Together these used 2.5 vCPU-hours."]}}